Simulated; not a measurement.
{"formula": "RuAl", "space_group": "Pm-3m", "property": "the elastic constants, and the bulk, shear and Young's moduli", "method": {"name": "small strains, starting from the crystal as relaxed in r²SCAN", "program": "VASP 6.6.1", "run_in": "r²SCAN", "as_run": ["VASP strained the relaxed crystal, in r²SCAN."], "in_general": "The cell is strained slightly along each independent direction, its atoms are relaxed, and the elastic constants are read from the stresses, in the ground state's own method and magnetic order. The moduli are Hill's means for a dense polycrystal at 0 K. They say how a perfect crystal gives at first, and nothing of when it yields or breaks. Our DFT code, VASP or ABINIT gives the forces and stresses, and our own scripts fit the constants to them. Outside our DFT code they also relax the atoms, and they correct VASP's stress for its cutoff."}, "notes": ["VASP strained the relaxed crystal, in r²SCAN."], "values": {"bulk_modulus_in_GPa": 223, "shear_modulus_in_GPa": 116, "Young's_modulus_in_GPa": 297}, "structure": {"cell": {"a": 2.981}, "sites": [["Ru", "1a", 0, 0, 0], ["Al", "1b", 0.5, 0.5, 0.5]], "relaxed_in": "r²SCAN", "starting_structure": "a measured one from the Crystallography Open Database"}, "notes_on_the_results": {"notes": ["Elastic constants in GPa (atoms relaxed under strains of about 2%): C₁₁ = 349, C₁₂ = 160, C₄₄ = 134.", "A polycrystal, by Hill's mean: bulk modulus 223 GPa, shear modulus 116 GPa, Young's modulus 297 GPa, Poisson's ratio 0.28."]}, "run_times": {"this_calculation": ["The learned potential PET-OMat, finite-difference Hessian to precondition DFT's relaxation, 2 runs (2 atoms): 1 s each on 4 vCPUs (Intel Xeon).", "VASP, r²SCAN relaxation in a fixed cell for the elastic constants, 2 runs (2 atoms, 27×27×27 k-mesh, 1 step): 2.9 to 4.1 min each on 16 vCPUs.", "Together these used 1.9 vCPU-hours."]}}